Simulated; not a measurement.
{"subject": "Segregation of S to the coincidence interface of Cu(111) with Ta-terminated trigonal Ta2N(0001)", "series": ["Guests at the coincidence interface of Cu(111) with Ta-terminated trigonal Ta2N(0001), in which the guest changes", "S at the interfaces of Cu (fcc), in which the other material or the faces that meet changes"], "method": "Plane-wave PAW r²SCAN, at a cutoff of 510 eV, with no spin–orbit coupling, zero-point energy or entropy. The periodic cell has 145 sites and one guest for every 0.72 nm² of the interface, 9.1 Å from its images. Its size is fixed, and its second interface, whose atoms are held, is 14.7 Å away across the Cu. The learned potential PET-MAD proposed forms at the interface from 68 starts. r²SCAN relaxed 7 of those forms, mostly the likeliest to be lowest. The perfect crystal, in a cell of 108 sites, was searched likewise. The starts had the guest both on sites and in holes, and an atom that it replaces goes to the perfect crystal. A guest beside a vacancy wasn't tried, and a large one may lie lower there. Nor was it tried on the sites of the Ta2N or inside that, where it may lie lower. Relaxations ran to 0.015 eV/Å, looser than the program's default, on 6 k-points with a Gaussian smearing of 0.25 eV. Each energy is a single point on 34 k-points, at a smearing of 0.15 eV, with a search for lower electronic states, extrapolated to no smearing. In those the program solves a few k-points and interpolates to the rest, which isn't its default, and the search's trials take a coarser mesh. The other cells' meshes are about as dense. The other methods are such single points on r²SCAN's lowest structures, scaled to their own volume of Cu: PBEsol (480 eV, lengths × 0.9964) and RPBE (480 eV, lengths × 1.0269). Neighbours are an element's atoms up to 1.25 times as far as its nearest. A segregation energy is a form's energy less that of the guest's lowest form in the perfect crystal, so a negative one means that the interface binds it. Whether the guest would dissolve or precipitate isn't tested.", "known_errors": "In our tests on 6 cases at interfaces, twice the area moved the lowest segregation energy by 0.04 eV on average (8% of the mean size, and at most 0.11 eV), and the change in the work of separation by 0.07 eV on average (8% of the mean size, and at most 0.18 eV). Harder searches on other potentials found a form over 0.05 eV lower, in the bulk or at the interface, in none of 20 random cases, and on the faces in 4 of 20. None of those tests had a compound wire or SiO2. ", "lab_check": "Too few measurements could be compared to pass or fail our segregation energies at interfaces. Against the only one, a loosely measured enthalpy at Al's interface with Al₂O₃, r²SCAN bound the guest too weakly, by 57% of the measured size.", "clean_interface": {"method": "r²SCAN", "surface_cells_of_wire_and_partner": [13, 9], "angle_between_their_shortest_lattice_vectors_deg": 13.9, "wire_strain_percent": 0, "partner_principal_strains_percent": [-1.2, -1.2], "wire_thickness_A": 14.7, "partner_thickness_A": 9.8, "wire_atoms_in_a_full_layer": 13, "wire_atoms_added_at_the_interface": 0, "wires_outer_layers": [{"atoms": 13, "spacing_from_the_partners_first_layer_A": 2.23}], "pairs_across_the_interface": {"Cu-N": {"shortest_A": 3.5}, "Cu-Ta": {"shortest_A": 2.48, "within_3.62_A": {"pairs_per_nm2": 51.4, "mean_A": 2.85}}}, "work_of_separation_J_m2": 3.96, "work_of_parting_one_layer_within_the_wire_J_m2": 2.92, "found_by": "learned potentials' searches over translations and the number of the wire's atoms, with the lowest forms relaxed in r²SCAN. The orientation and termination were chosen, and the interface was kept sharp."}, "in_the_perfect_crystal": [{"form": "in place of Cu", "r²SCAN": {"site_without_the_guest": {"neighbours": "12 Cu at a mean 2.53 Å", "Voronoi_volume_A3": 11.4}, "guest_to_neighbours_A": {"Cu": [2.55, 2.55, 2.56, 2.56, 2.56, 2.56, 2.57, 2.57, 2.57, 2.57, 2.57, 2.57]}, "guest_Voronoi_volume_A3": 11.9, "largest_move_of_the_host_A": 0.04, "guest_Bader_charge_e": -0.75}}, {"form": "interstitial", "r²SCAN": {"nearest_site_of_the_clean_cell_A": 1.49, "guest_to_neighbours_A": {"Cu": [2.08, 2.13, 2.13, 2.14, 2.14, 2.23]}, "guest_Voronoi_volume_A3": 9.6, "largest_move_of_the_host_A": 0.59, "guest_Bader_charge_e": -0.79, "above_the_lowest_eV": 1.96}}], "at_the_interface": [{"form": "in place of Cu, 0.7 Å from the plane", "such_places_per_nm2": 4.17, "r²SCAN": {"site_without_the_guest": {"neighbours": "9 Cu at a mean 2.57 Å and 2 Ta at a mean 2.71 Å", "Voronoi_volume_A3": 12.6}, "guest_off_that_site_A": 0.61, "guest_to_neighbours_A": {"Cu": [2.27, 2.28, 2.53, 2.65, 2.68], "Ta": [2.41, 2.49, 2.67]}, "guest_Voronoi_volume_A3": 12.9, "largest_move_of_the_host_A": 0.16, "guest_Bader_charge_e": -1.04, "segregation_energy_eV": -0.87}}, {"form": "in place of Cu, 1.5 Å from the plane (the tightest site)", "such_places_per_nm2": 1.39, "r²SCAN": {"site_without_the_guest": {"neighbours": "9 Cu at a mean 2.44 Å and 1 Ta at a mean 2.48 Å", "Voronoi_volume_A3": 11.2}, "guest_to_neighbours_A": {"Cu": [2.28, 2.28, 2.29, 2.49, 2.49, 2.5, 2.54, 2.54, 2.54], "Ta": [2.47]}, "guest_Voronoi_volume_A3": 10.9, "largest_move_of_the_host_A": 0.15, "guest_Bader_charge_e": -0.9, "segregation_energy_eV": -0.8}}, {"form": "in place of Cu, 1.0 Å from the plane", "such_places_per_nm2": 4.17, "r²SCAN": {"site_without_the_guest": {"neighbours": "8 Cu at a mean 2.52 Å and 3 Ta at a mean 2.79 Å", "Voronoi_volume_A3": 12.6}, "guest_off_that_site_A": 0.46, "guest_to_neighbours_A": {"Cu": [2.3, 2.39, 2.57, 2.74, 2.78, 2.85], "Ta": [2.46, 2.55, 2.56], "N": [3.14]}, "guest_Voronoi_volume_A3": 13.2, "largest_move_of_the_host_A": 0.12, "guest_Bader_charge_e": -1.03, "segregation_energy_eV": -0.54}}, {"form": "in place of Cu, 1.1 Å from the plane (the roomiest site)", "such_places_per_nm2": 4.17, "r²SCAN": {"site_without_the_guest": {"neighbours": "9 Cu at a mean 2.56 Å and 2 Ta at a mean 2.74 Å", "Voronoi_volume_A3": 12.6}, "guest_off_that_site_A": 0.49, "guest_to_neighbours_A": {"Cu": [2.27, 2.34, 2.49, 2.57, 2.76], "Ta": [2.4, 2.55, 2.85]}, "guest_Voronoi_volume_A3": 13.1, "largest_move_of_the_host_A": 0.13, "guest_Bader_charge_e": -1.04, "segregation_energy_eV": -0.5}}, {"form": "in place of Cu, 1.1 Å from the plane", "such_places_per_nm2": 4.17, "r²SCAN": {"site_without_the_guest": {"neighbours": "8 Cu at a mean 2.52 Å and 3 Ta at a mean 2.82 Å", "Voronoi_volume_A3": 12.5}, "guest_off_that_site_A": 0.42, "guest_to_neighbours_A": {"Cu": [2.3, 2.33, 2.56, 2.73, 2.75, 2.77], "Ta": [2.44, 2.61, 2.63]}, "guest_Voronoi_volume_A3": 13.1, "largest_move_of_the_host_A": 0.12, "guest_Bader_charge_e": -1.06, "segregation_energy_eV": -0.41}}, {"form": "in place of Cu, 3.2 Å from the plane", "such_places_per_nm2": 4.17, "r²SCAN": {"site_without_the_guest": {"neighbours": "12 Cu at a mean 2.55 Å", "Voronoi_volume_A3": 11.7}, "guest_to_neighbours_A": {"Cu": [2.35, 2.36, 2.39, 2.44, 2.46, 2.52, 2.6, 2.66, 2.77, 2.85, 2.86]}, "guest_Voronoi_volume_A3": 12.1, "largest_move_of_the_host_A": 0.17, "guest_Bader_charge_e": -0.75, "segregation_energy_eV": -0.23}}], "lowest_form": {"segregation_energy_eV": {"r²SCAN": -0.87, "PBEsol": -0.81, "RPBE": -0.86}, "agreement": "The methods agree on the sign. In r²SCAN, PBEsol and RPBE the interface binds the guest. They span 0.06 eV, or 7% of the largest."}, "cohesion": {"method": "The cell is parted between its two materials by 13 Å of vacuum, with a dipole correction, and relaxed. The change in the work of separation is the guest's energy on the faces less that in its lowest form at the interface (Rice and Wang's measure), so a positive one strengthens it and a negative one embrittles it. This is ideal brittle parting, with no plasticity, and it matters only as far as the guest gathers there. r²SCAN relaxed 5 of the potential's forms on the faces. The two materials stay joined at the cell's second interface.", "lab_check": "This sort missed its lab check, of the sign of a guest's effect on adhesion. With the guest in the lowest form that counted on either face, r²SCAN (in some cases r²SCAN+rVV10) had the right sign in 12 of 13 cases where it lowers a measured adhesion, and in 6 of 11 where it raises one (3 of 11 before we found values on oxides' faces unsound, and stopped counting them). With the guest kept on the wire's face those were 9 of 13 and 9 of 11. Most of the measurements are loose, and a bare face can be far more reactive than a real one.", "doubts": ["Some of these results are doubtful; see the notes after them."], "with_the_guest_on_the_face_of_the_wire": {"form": "added, 1.6 Å beyond the outermost plane of the face of Cu", "r²SCAN": {"guest_to_neighbours_A": {"Cu": [2.2, 2.21, 2.21]}, "largest_move_of_the_host_A": 0.13, "guest_Bader_charge_e": -0.65, "change_in_work_function_eV": 0.29, "segregation_energy_eV": -2.22}, "change_in_work_of_separation_eV_per_guest": {"r²SCAN": -1.35, "PBEsol": -1.15, "RPBE": -1.13}, "at_this_coverage": {"r²SCAN": {"J_m2": -0.3, "percent_of_the_clean_work": -7.6}}, "agreement": "The methods agree on the sign. In r²SCAN, PBEsol and RPBE it lowers the work of this parting, which isn't the easiest. They span 0.22 eV, or 16% of the largest."}, "with_the_guest_on_the_face_of_the_other_material": {"form": "added, 1.8 Å beyond the outermost plane of the face of Ta2N", "r²SCAN": {"guest_to_neighbours_A": {"Ta": [2.47, 2.47, 2.47], "N": [3.04]}, "largest_move_of_the_host_A": 0.06, "guest_Bader_charge_e": -1.04, "change_in_work_function_eV": 0.11, "segregation_energy_eV": -4.43}, "change_in_work_of_separation_eV_per_guest": {"r²SCAN": -3.55, "PBEsol": -3.41, "RPBE": -3.32}, "at_this_coverage": {"r²SCAN": {"J_m2": -0.79, "percent_of_the_clean_work": -20.0}}, "agreement": "The methods agree on the sign. In r²SCAN, PBEsol and RPBE it lowers the work of separation of the interface. They span 0.23 eV, or 6% of the largest."}, "notes_on_the_results": {"doubts": ["The clean Cu parts more easily within itself, so this isn't where the joint would break, and its own atoms may also gain by staying on the other face."]}}, "structure": {"about": "The lowest form at the interface, relaxed in r²SCAN, in Å, from the guest outwards. The interface is normal to z.", "cell": [[8.849, 2.19, 0.0], [-6.321, 6.569, 0.0], [0.0, 0.0, 24.458]], "atoms": "S 0.00 0.00 0.00; Cu 0.50 -2.04 -0.85; Cu 2.23 -0.12 -0.46; Ta -1.58 0.25 1.79; Ta 1.36 0.98 1.84; Cu -1.94 -1.55 -0.49; Cu 0.51 0.91 -2.44; Ta 0.55 -1.98 1.71; Cu 0.58 2.59 -0.33; Cu -1.94 2.25 -0.35; Cu -0.81 -1.27 -2.72; N 0.12 -0.29 3.12; Cu -2.05 0.90 -2.51; Cu -3.42 0.38 -0.38; Cu 1.80 -1.30 -2.68; Cu 2.94 2.23 -0.36; Ta -0.73 3.14 1.89; Cu 2.89 -2.41 -0.36; Cu -1.06 -3.85 -0.38; Cu -0.79 3.11 -2.43; Cu 3.03 0.92 -2.54; Ta -2.42 -2.72 1.82; Ta 3.52 -1.21 1.84; N -1.99 1.91 3.16; N 0.96 2.66 3.17; N -2.81 -0.99 3.12; Cu 1.74 3.14 -2.46; Cu -3.32 -1.22 -2.54; N 3.05 0.47 3.14; Cu 0.43 -3.52 -2.66; N -0.71 -3.17 3.10; N 2.21 -2.45 3.10; Cu 4.54 0.24 -0.36; Ta -0.30 1.44 4.42; Cu 0.49 -0.52 -4.63; Ta -3.64 2.41 1.81; Cu -2.13 -3.40 -2.50; Ta -1.15 -1.48 4.40; Ta 1.81 -0.75 4.41; Cu -0.78 1.65 -4.53; Ta -4.52 -0.50 1.86; Cu 4.22 -1.28 -2.43; Cu -2.07 -0.52 -4.64; Cu -3.34 3.01 -2.50; Cu 1.73 1.65 -4.56; Cu -4.61 0.89 -2.52; Cu -0.80 -2.76 -4.66; Cu -4.98 2.27 -0.42; Ta -3.26 0.71 4.42; Cu 3.04 -0.53 -4.63; Ta 2.65 2.17 4.42; Cu 1.76 -2.75 -4.64; Cu 5.37 -1.99 -0.31; Ta 0.96 -3.66 4.40; Cu -3.32 1.64 -4.60; N -4.93 1.21 3.13; Cu 0.47 3.84 -4.55; N 5.18 -1.72 3.14; Ta 4.75 -0.02 4.41; Cu -4.58 -0.54 -4.61; Ta 3.91 -2.93 4.41; Cu -0.77 0.21 -6.66; Cu 4.27 -2.73 -4.53; Cu 1.76 0.20 -6.66; Ta -1.57 0.21 6.76; Cu 0.49 -1.99 -6.66; Ta 1.39 0.94 6.77; Ta 0.54 -1.98 6.76; Ta -6.62 1.64 1.82; Cu 0.48 2.38 -6.64; Cu 5.52 -0.54 -4.58; Cu -2.04 -2.00 -6.66; Cu -2.03 2.39 -6.64; Cu -3.30 0.21 -6.66; Ta -0.73 3.13 6.75; Cu 3.04 -2.00 -6.66; Cu -5.84 1.61 -4.62; Ta -2.41 -2.70 6.76; Cu 3.01 2.37 -6.66; Ta 3.48 -1.24 6.76; Cu -0.78 -4.20 -6.67; Cu 4.30 0.19 -6.66; N 0.12 -0.27 8.02; Ta -3.68 2.40 6.76; Ta -4.52 -0.52 6.78; Cu -4.57 2.39 -6.67; Ta 6.86 -2.20 4.41; N -1.99 1.91 8.02; N 0.96 2.65 8.02; N -2.84 -0.98 8.06; N 3.09 0.46 8.06; N -0.73 -3.19 8.02; N 2.22 -2.47 8.02; Cu 0.51 0.93 -8.74; Cu -0.74 -1.26 -8.71; Cu 5.55 -2.00 -6.65; Cu 1.76 -1.27 -8.71; Cu -2.01 0.94 -8.72; Cu 3.02 0.92 -8.69; Cu -0.76 3.12 -8.76; Cu -3.27 -1.26 -8.69; Cu 0.50 -3.43 -8.72; Cu 1.75 3.13 -8.72; Ta -0.31 1.44 9.32; Ta -1.14 -1.48 9.32; Ta 1.80 -0.77 9.32; N -4.95 1.17 8.06; Cu -2.02 -3.44 -8.74; Ta -6.62 1.67 6.76; N 5.17 -1.73 8.02; Cu 4.30 -1.28 -8.73; Cu -3.28 3.12 -8.74; Cu -4.56 0.95 -8.69; Ta -3.25 0.76 9.37; Ta 2.59 2.14 9.37; Ta 0.95 -3.67 9.32; Ta 4.80 -0.06 9.37; Ta 3.92 -2.95 9.32; Cu 0.53 -0.52 -10.81; Cu -1.96 -0.57 -10.72; Cu -0.69 1.66 -10.85; Cu 1.81 1.73 -10.78; Cu 2.98 -0.54 -10.73; Cu -0.74 -2.70 -10.82; Cu 1.78 -2.72 -10.82; Cu -3.23 1.62 -10.77; Cu 0.50 3.91 -10.85; Cu -0.76 0.06 11.54; Cu -4.54 -0.52 -10.65; Cu 0.54 -1.98 11.50; Cu 1.69 0.43 11.58; Ta 6.85 -2.23 9.32; Cu 0.62 2.59 11.50; Cu -1.88 2.24 11.50; Cu -2.12 -2.18 11.58; Cu 4.28 -2.75 -10.85; Cu 2.95 -1.87 11.54; Cu 5.52 -0.53 -10.77; Cu -3.20 -0.02 11.75; Cu -0.58 -4.12 11.54; Cu -5.78 1.73 -10.73; Cu 4.10 0.29 11.75; Cu -4.28 2.39 11.58; Cu 5.39 -1.99 11.50; Cu -5.61 0.38 11.75"}, "run_times": ["relaxations with the learned potential PET-MAD, which propose the guest's sites, 3 runs (108 to 145 atoms): 130 to 407 s each on 16 vCPUs (AMD EPYC).", "r²SCAN relaxation, 4 runs (108 to 109 atoms): 95 to 232 s each on 8 vCPUs (AMD EPYC).", "r²SCAN single point, with a search for lower electronic states, in the DFT code, 5 runs (108 to 146 atoms): 35 to 105 s each on one H200.", "r²SCAN single point, with a search for lower electronic states, in the DFT code (109 atoms): 36 s on one H100.", "PBEsol stresses of the perfect crystal, for its lattice, in the DFT code (1 atoms): 4 s on 16 vCPUs (AMD EPYC).", "PBEsol single point, with a search for lower electronic states, in the DFT code, 6 runs (108 to 146 atoms): 22 to 41 s each on one H200.", "RPBE stresses of the perfect crystal, for its lattice, in the DFT code (1 atoms): 5 s on 16 vCPUs (AMD EPYC).", "RPBE single point, with a search for lower electronic states, in the DFT code, 5 runs (108 to 146 atoms): 25 to 56 s each on one H200.", "RPBE single point, with a search for lower electronic states, in the DFT code, 2 runs (108 to 146 atoms): 30 to 46 s each on one H100.", "r²SCAN relaxation, in which at least one calculation stopped for want of memory: 472 s on 8 vCPUs (AMD EPYC).", "r²SCAN relaxation, 5 runs (145 to 146 atoms): 14 to 30 s each on one H200.", "r²SCAN relaxation, 12 runs (145 to 146 atoms): 264 to 1,332 s each on 16 vCPUs (AMD EPYC, Intel Xeon).", "r²SCAN single point, with a search for lower electronic states, in the DFT code, 7 runs (145 atoms): 977 to 1,904 s each on 16 vCPUs (AMD EPYC, Intel Xeon).", "PBEsol single point, with a search for lower electronic states, in the DFT code, 2 runs (145 to 146 atoms): 1,084 to 1,707 s each on 16 vCPUs (AMD EPYC, Intel Xeon).", "RPBE single point, with a search for lower electronic states, in the DFT code (145 atoms): 978 s on 16 vCPUs (AMD EPYC).", "r²SCAN single point, with a search for lower electronic states, in the DFT code, in which at least one calculation stopped for want of memory: 225 s on 16 vCPUs (AMD EPYC).", "r²SCAN single point, with a search for lower electronic states, in the DFT code (146 atoms): 1,086 s on 32 vCPUs (AMD EPYC)."]}